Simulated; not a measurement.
{"formula": "Tb", "space_group": "P6_3/mmc", "property": "relaxed structure and ground state", "method": {"name": "r²SCANh", "program": "our DFT code", "in_general": "The crystal is relaxed with density functional theory in our DFT code, a plane-wave PAW code, using r²SCANh, a hybrid of r²SCAN with a tenth of exact exchange, with spin. DFT starts from a learned potential's guess (PET-MAD or PET-OMat) where that lies near the starting structure, and from the starting structure too where the guess goes far. A few collinear magnetic orders are tried wherever a moment survives, and the relaxation keeps the starting symmetry unless such an order lowers it. All this is at 0 K, for perfectly ordered crystals, without zero-point energy, spin–orbit coupling, a Hubbard U or long-range dispersion forces. Here r²SCAN relaxes each crystal first and searches its magnetic orders. r²SCANh then relaxes it again on a coarser k-mesh, and its energy is corrected to the usual mesh by the change that r²SCAN shows between the two. That leaves an error of about 2 meV per atom in an insulator, and up to 20 in a metal. Where both functionals give a crystal no moments and a gap of over 0.15 eV, and r²SCAN shows that the coarser mesh displaces its structure, that is corrected in the same way.", "caveats": ["Holding 4f in the core can leave false steps in formation energy against La and Lu, which keep it in the valence. We haven't measured them in r²SCANh. A frozen 4f shell overstates the lanthanides' contraction. In our r²SCAN tests against measured cells, insulators' volumes were typically 2% too large with Pr or Nd and 1 to 2% too small with Dy to Tm, against 0.5% too large with Y, La or Lu.", "In a magnetic alloy or element, r²SCANh has several states of the d orbitals, and one of lower symmetry may lie below this one. In our tests in HSE06 one did in four of eight such metals, by 0.04 to 0.21 eV per atom.", "Our PAW files hold the 4f electrons of Tb in the core, as those of a trivalent ion, so its 4f moments and levels are left out unless a method treats that shell by name."]}, "notes": ["Tb is calculated as trivalent, with its 4f electrons held in the core, so their moment and levels are left out. Its PAW file is pslibrary's, regenerated by Quantum ESPRESSO 7.5's atomic code with an added f projector that was set by agreement with VASP.", "Holding 4f in the core can leave false steps in formation energy against La and Lu, which keep it in the valence. We haven't measured them in r²SCANh. A frozen 4f shell overstates the lanthanides' contraction. In our r²SCAN tests against measured cells, insulators' volumes were typically 2% too large with Pr or Nd and 1 to 2% too small with Dy to Tm, against 0.5% too large with Y, La or Lu.", "In a magnetic alloy or element, r²SCANh has several states of the d orbitals, and one of lower symmetry may lie below this one. In our tests in HSE06 one did in four of eight such metals, by 0.04 to 0.21 eV per atom.", "r²SCANh began from r²SCAN's result, and ran on a coarser k-mesh. Its energy is corrected to the usual mesh by the change that r²SCAN shows between the two, which in a metal leaves it uncertain by 5 to 20 meV per atom."], "values": {"volume_Å3_per_atom": 33.34, "density_g_per_cm3": 7.91, "formation_energy_eV_per_atom": 0.0, "band_gap_eV": 0.0, "magnetic_order_without_4f_moments": "ferromagnetic", "net_spin_moment_without_4f_moments_μB_per_formula_unit": 0.68, "largest_atomic_spin_moment_without_4f_moments_μB": 0.4}, "structure": {"cell": {"a": 3.636, "c": 5.825}, "sites": [["Tb", "2c", "1/3", "2/3", 0.25]], "relaxed_in": "r²SCANh", "starting_structure": "a measured one from the Crystallography Open Database", "before_relaxation": {"space_group": "P6_3/mmc", "cell": {"a": 3.601, "c": 5.694}, "sites": [["Tb", "2c", "1/3", "2/3", 0.25]]}}, "measured": ["Measured at an unlisted temperature: a = 3.601 Å and c = 5.694 Å (Spedding et al., Acta Crystallographica, 1956; COD 9010992). The relaxed volume is 4.3% larger."], "notes_on_the_results": {"notes": ["Relaxed Tb: space group P6_3/mmc, 2 atoms in the primitive cell, 33.34 Å³ per atom, 7.91 g/cm³", "Neighbours: Tb has 12 Tb (6 at 3.59 and 6 at 3.64 Å) [anticuboctahedron].", "Formation energy: 0.000 eV per atom, from hcp Tb (space group P6_3/mmc, with weak ferromagnetic 5d moments in r²SCANh).", "Magnetism: ferromagnetic, with a net moment of 0.68 μB per formula unit (μ₀M = 0.239 T). The moments within atomic spheres, whose radii are about 0.4 of each atom's shortest bond and so grow with it, are Tb 0.40 μB. Tb's 4f moment is left out, since its 4f electrons are held in the core. This order is the lowest that a search in r²SCAN found from seven collinear starts. In r²SCAN itself, the best order with opposed spins lies 17.8 meV per Tb above parallel spins.", "r²SCAN had relaxed the crystal to 32.90 Å³ per atom.", "Band gap (r²SCANh): none, so it is a metal."]}, "run_times": {"this_calculation": ["Our DFT code, r²SCAN single point, 15 runs: from 2 s (2 atoms, 1,152 k-points, light settings) to 2.4 min (4 atoms, 576 k-points, spin-polarised, light settings) on 4 vCPUs, summing to 10 min.", "Our DFT code, r²SCAN relaxation, 6 runs (2 atoms): from 9 s (1,764 k-points, 5 steps) to 41 s (1,764 k-points, spin-polarised, 4 steps) on 4 vCPUs (AMD EPYC), summing to 2.1 min.", "Our DFT code, r²SCAN relaxation, 2 runs (2 atoms, 3,888 k-points, spin-polarised): 17 s (3 steps) and 21 s (2 steps) on 16 vCPUs (AMD EPYC).", "Our DFT code, r²SCANh single point, 2 runs (2 atoms, 847 k-points): 37 s and 90 s (spin-polarised) on 16 vCPUs (AMD EPYC).", "Our DFT code, r²SCANh relaxation (2 atoms, 847 k-points, spin-polarised, 3 steps): 5.0 min on 16 vCPUs (Intel Xeon).", "Together these used 2.9 vCPU-hours."]}}